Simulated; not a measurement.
{"property": "formation energy and charge levels of a defect in a 2D semiconductor or insulator", "host": "monolayer phosphorene (black phosphorus)", "formula": "P", "defect": "N on a site of P beside a vacancy on a site of P across the layer", "symbol": "N_P–v_P(across)", "series": ["Atoms on a site of P, beside a vacancy on a site of P across the layer, in monolayer phosphorene, with what is put in changing", "Monolayers with N on the site of an atom beside a vacancy on the site of an atom across the layer, with the host changing"], "method": "Plane-wave PAW DFT in our DFT code, on a free-standing monolayer that repeats only in its plane, with no symmetry and no vibrations. r²SCAN+rVV10 made 101 rough relaxations in a cell of 48 sites at one k-point, from different sites, remade bonds, random moves and net spins, and from the lowest neutral shapes among 120 relaxations in a learned potential. The search had no starts from the learned potential PET-MAD. In 3,051 other cases its starts gave a neutral form over 0.1 eV (4% of a typical gap) below the other first starts' in 1.0%, and such a form of another defect in 2.4%. That test covered only neutral states. r²SCAN+rVV10 relaxed the lowest few at each charge in the main cell of 144 sites at Γ, and HSE06, which has no dispersion here, relaxed the lowest few of those, and each charge's shape at the next. r²SCAN+rVV10 also tried HSE06's lowest. rev-vdW-DF2 relaxed only r²SCAN+rVV10's lowest, or failing that HSE06's. Each of these three functionals has its own lattice, which is held. Forces were brought under 0.025 eV/Å. The charges from −2 to +2 were tried. The screened hybrid is a single point on HSE06's structure. It is r²SCAN with a share of exact exchange that follows the sheet's calculated screening, from 7% at short range to 100% at long range. Spin–orbit coupling is only in the values that name it, which are single points with any moment along the normal. Each listed charge's lowest state in the main cell was tested by our DFT code's search for lower electronic states. A charged cell is corrected to a lone defect by our own form of the dielectric-slab correction (after Komsa and others, Phys. Rev. X 4, 031044), with r²SCAN+rVV10's static polarisabilities and the far atoms' potentials.", "lab_check_and_known_error": "This kind missed its lab check for levels, sites and ionisation energies, and passed it for the type of doping. The levels were measured by tunnelling in Mo and W dichalcogenides on substrates, while these sheets are free, and are themselves uncertain by 0.1 to 0.35 eV. With spin–orbit shifts added, HSE06's one-electron levels missed 21 measured depths by 0.30 eV on average (14% of the gap, against a mark of 10%), mostly by being shallower, and ordered 87% of clearly different pairs rightly. Its charge transition levels missed 12 by 0.29 eV (15%), the screened hybrid's by 0.27 (14%), and both ordered only 55% rightly. HSE06 had the measured type of doping in 24 of 26 cases, and the site, shape or spin in 10 of 14, some of them measured on thicker crystals, and two hosts' ionisation energies missed by 3% on average. Before doubtful measurements were set aside those were 25 of 29, 10 of 15 and, for three hosts, 6%. No formation energy was checked against a measurement. In r²SCAN+rVV10, and mostly in Mo and W dichalcogenides, a cell about twice as large moved formation energies and levels by 0.02 eV on average (under 1% of the mean energy or gap), though a shallow carrier's can move by 0.2. In that functional VASP repeated 49 formation energies to 0.02 eV on average (0.7% of their mean size), and 99 levels to under 0.01 eV (0.3% of the gap). In 59 cases from across this kind, a search with three times the starts found an HSE06 state that was over 0.1 eV lower (4% of a typical gap) at 10 of 195 charges, by up to 0.85 eV, though at none in a Mo or W dichalcogenide.", "definitions": "A defect counts as named while its guests stay near their sites and no other atom leaves its own by most of a bond. Other defects of the same atoms, such as swaps, weren't searched in full. Charge transition levels are thermodynamic, between the lowest shapes and spins found at each charge, and include the weakly screened energy of charging a sheet in vacuum. Of the band gaps, only the screened hybrid's and G₀W₀'s have that energy too, so a level just beyond another method's edge (a negative depth) can be inside a free sheet's gap. The screened hybrid's depths can be a few tenths of an eV too large, as its gap is mostly wider than G₀W₀'s and lacks spin–orbit coupling. A substrate or a dielectric would narrow the gap, and make donors and acceptors shallower. A carrier spreads over the cell if its mean weight on the outer half of the atoms is over 60% of that on all. A charge that is only such a carrier isn't counted, and a method that doesn't hold a charge has no value for its levels. A defect that is positive at mid-gap acts as a donor, and one that is negative as an acceptor, while a neutral one may still be a deep trap. There two charges are given where a level lies within 0.1 eV, and a neutral defect's spread carrier counts as given up. The screening length is 2π times the in-plane polarisability. One-electron levels are Kohn–Sham eigenvalues above that method's valence band, aligned by the far atoms with no charge correction. They're among the ten bands on either side of the last filled one, less those that spread over the cell. Without spin or spin–orbit coupling each holds two electrons. HSE06's solid reservoirs have r²SCAN+rVV10's cells, which are scaled to its own minimum unless they hold layers, chains or molecules. In a limit that is rich in one of the host's elements, the monolayer sets the other's, and no further compound is considered. A method in which the monolayer is unstable against its elements has no such limits. Heights count from the bent sheet, and nearest atoms are in Å from the defect's middle, with z along the normal. Moments are Hirshfeld's. A small v is a vacancy.", "notes": ["N_P–v_P(across)(-1) has another spin within 0.05 eV in HSE06, so its spin is undecided.", "N_P–v_P(across)(-1) ended with other moments in r²SCAN+rVV10 with spin–orbit coupling than it started with.", "At the charge +2, r²SCAN+rVV10 didn't hold a further hole at the defect.", "In HSE06 the level to the charge -2 lies well inside the conduction band, and isn't listed."], "host_values": {"lattice_constants_Å": {"HSE06": [3.284, 4.583], "r²SCAN+rVV10": [3.288, 4.587], "rev-vdW-DF2": [3.309, 4.541]}, "bonds_in_HSE06_Å": {"P–P": [2.2, 2.23]}, "band_gap_eV": {"HSE06": 1.6, "screened hybrid": 2.15, "r²SCAN+rVV10": 1.03, "rev-vdW-DF2": 0.78, "r²SCAN+rVV10 with spin–orbit coupling": 1.03, "G₀W₀ from r²SCAN, on HSE06's structure": 2.18}, "valence_band_from_the_vacuum_eV": {"HSE06": -5.46, "screened hybrid": -5.76, "r²SCAN+rVV10": -5.2, "rev-vdW-DF2": -5.16, "r²SCAN+rVV10 with spin–orbit coupling": -5.2}, "static_screening_length_in_r²SCAN+rVV10_Å": 32.4}, "formation_energy_when_neutral_eV": {"caution": "Some of these results are doubtful; see the notes after them.", "from N₂ gas and black P": {"HSE06": 3.0, "r²SCAN+rVV10": 2.58, "rev-vdW-DF2": 2.33}, "with P from the monolayer itself": {"HSE06": 3.02, "r²SCAN+rVV10": 2.77, "rev-vdW-DF2": 2.54}, "notes_on_the_results": {"caution": ["The defect overlaps its images, so this value depends on the cell's size. In r²SCAN+rVV10 it moves by +0.19 eV from Γ to the zone's boundary."]}}, "energy_to_part_it_into_its_two_neutral_defects_eV": {"HSE06": -0.34, "r²SCAN+rVV10": -0.2, "rev-vdW-DF2": -0.17}, "charge_with_the_Fermi_level_at_mid_gap": {"HSE06": "0", "screened hybrid": "0", "r²SCAN+rVV10": "0", "rev-vdW-DF2": "0"}, "charges_stable_within_the_gap": {"HSE06": [0, -1], "screened hybrid": [1, 0, -1]}, "charge_transition_levels": [{"transition": "(+1/0)", "caution": "Some of these results are doubtful; see the notes after them.", "from_the_vacuum_eV": {"HSE06": -5.57, "screened hybrid": -5.56, "r²SCAN+rVV10": -5.39, "rev-vdW-DF2": -5.3, "r²SCAN+rVV10 with spin–orbit coupling": -5.39}, "above_the_valence_band_eV": {"HSE06": -0.11, "screened hybrid": 0.2, "r²SCAN+rVV10": -0.19, "rev-vdW-DF2": -0.15, "r²SCAN+rVV10 with spin–orbit coupling": -0.19}, "below_the_conduction_band_eV": {"HSE06": 1.71, "screened hybrid": 1.95, "r²SCAN+rVV10": 1.22, "rev-vdW-DF2": 0.93, "r²SCAN+rVV10 with spin–orbit coupling": 1.22}, "notes_on_the_results": {"caution": ["At the charge +1 the carrier is lower when spread over the cell in HSE06, where a higher state that holds it is counted."]}}, {"transition": "(0/-1)", "from_the_vacuum_eV": {"HSE06": -4.34, "screened hybrid": -4.45, "r²SCAN+rVV10": -4.42, "rev-vdW-DF2": -4.35, "r²SCAN+rVV10 with spin–orbit coupling": -4.42}, "above_the_valence_band_eV": {"HSE06": 1.12, "screened hybrid": 1.31, "r²SCAN+rVV10": 0.77, "rev-vdW-DF2": 0.8, "r²SCAN+rVV10 with spin–orbit coupling": 0.77}, "below_the_conduction_band_eV": {"HSE06": 0.48, "screened hybrid": 0.84, "r²SCAN+rVV10": 0.26, "rev-vdW-DF2": -0.02, "r²SCAN+rVV10 with spin–orbit coupling": 0.26}}], "agreement_of_the_methods": "HSE06, r²SCAN+rVV10 and rev-vdW-DF2 agree on the sign of the formation energy from the elements, and span 0.67 eV, or 22% of the largest. HSE06, screened hybrid, r²SCAN+rVV10 and rev-vdW-DF2 agree on its charge at mid-gap. From the vacuum, the 4 functionals' (+1/0) levels span 0.27 eV, or 17% of HSE06's gap. From the vacuum, the 4 functionals' (0/-1) levels span 0.11 eV, or 7% of HSE06's gap.", "states": [{"charge": 1, "method": "HSE06", "net_spin_μB": 0, "structure": "One N lies 1.06 Å sideways from a site of P, with 2 P at 1.61 Å. A site of P is empty, and around it P–P is 2.55 Å, against 3.28 Å in the perfect sheet. The two sites are 2.24 Å apart. The sheet bends by 0.5 Å across the cell.", "Bader_charges_e": ["N -1.93"], "one_electron_levels_in_the_gap_eV": {"HSE06": ["0.42: empty, 87% on P, 12% on N", "1.17: empty, 100% on P"], "r²SCAN+rVV10 with spin–orbit coupling": ["0.20 (×2): empty", "0.59 (×2): empty"]}, "charge_correction_eV": 0.57, "nearest_atoms": ["N 0.00 0.98 0.75", "P 1.45 1.68 0.56", "P -1.44 1.68 0.56", "P -1.27 -2.54 -1.00", "P 1.27 -2.54 -1.00", "P -2.88 -0.91 -1.10", "P 2.88 -0.91 -1.10", "P -3.01 0.10 0.89", "P 3.01 0.10 0.89", "P 1.63 2.35 -1.57", "P -1.63 2.35 -1.57"], "next_states_found": [{"higher_by_eV": {"HSE06": 0.08}, "net_spin_μB": 0, "structure": "One N lies 0.46 Å inwards and 0.16 Å sideways from a site of P, with 3 P at 1.75 and 1.77 (×2) Å. Around a taken site of P, P–P has closed from 3.28 to 2.76 Å and P–P has closed from 3.50 to 3.03 Å. A site of P is empty, and around it P–P is 2.37, 3.14 and 3.79 Å, against 3.28 and 3.50 Å in the perfect sheet. The two sites are 3.50 Å apart. Of the host's atoms, these have drawn together: P–P from 3.50 to 2.37 Å. The sheet bends by 0.4 Å across the cell."}]}, {"charge": 0, "method": "HSE06", "net_spin_μB": 1, "structure": "One N lies 0.05 Å outwards and 0.95 Å sideways from a site of P, with 2 P at 1.63 Å. A site of P is empty, and around it P–P is 2.55 Å, against 3.28 Å in the perfect sheet. The two sites are 2.24 Å apart. The sheet bends by 0.2 Å across the cell.", "largest_moments_μB": ["N 0.26", "P 0.14", "P 0.14", "P 0.06", "P 0.06", "P 0.06"], "Bader_charges_e": ["N -1.92"], "one_electron_levels_in_the_gap_eV": {"HSE06": ["0.11: up, filled, 92% on P, 8% on N", "1.26: up, empty, 100% on P", "0.96: down, empty, 81% on P, 19% on N", "1.27: down, empty, 100% on P"], "r²SCAN+rVV10 with spin–orbit coupling": ["0.13: filled", "0.54: empty", "0.66 (×2): empty"]}, "nearest_atoms": ["N 0.00 0.89 0.99", "P 1.46 1.61 0.89", "P -1.46 1.61 0.89", "P -1.27 -2.50 -1.04", "P 1.27 -2.50 -1.04", "P -2.90 -0.88 -1.06", "P 2.90 -0.88 -1.06", "P -3.02 -0.01 0.99", "P 3.02 -0.01 0.99", "P 1.61 2.34 -1.23", "P -1.61 2.34 -1.23"], "next_states_found": [{"higher_by_eV": {"HSE06": 0.3}, "net_spin_μB": 1, "structure": "One N lies 0.86 Å sideways from a site of P, with 2 P at 1.63 Å. A site of P is empty, and around it P–P is 3.20 Å, against 3.28 Å in the perfect sheet. The two sites are 2.24 Å apart. The sheet bends by 0.3 Å across the cell."}, {"higher_by_eV": {"HSE06": 0.36}, "net_spin_μB": 3, "structure": "One N lies 0.90 Å sideways from a site of P, with 2 P at 1.63 Å. A site of P is empty, and around it P–P is 3.19 Å, against 3.28 Å in the perfect sheet. The two sites are 2.24 Å apart. The sheet bends by 0.3 Å across the cell."}]}, {"charge": -1, "method": "HSE06", "net_spin_μB": 2, "structure": "One N lies 0.90 Å sideways from a site of P, with 2 P at 1.63 Å. A site of P is empty, and around it P–P is 3.08 Å, against 3.28 Å in the perfect sheet. The two sites are 2.24 Å apart. The sheet bends by 0.3 Å across the cell.", "largest_moments_μB": ["P 0.36", "P 0.36", "N 0.26", "P 0.12", "P 0.12", "P 0.06", "P 0.06"], "Bader_charges_e": ["N -1.92"], "one_electron_levels_in_the_gap_eV": {"HSE06": ["0.27: up, filled, 91% on P, 9% on N", "0.45: up, filled, 100% on P", "0.02: down, filled, 100% on P", "0.28: down, filled, 98% on P", "1.15: down, empty, 81% on P, 19% on N"], "r²SCAN+rVV10 with spin–orbit coupling": ["0.02: filled", "0.09: filled", "0.26: filled", "0.36: filled", "0.71: empty"]}, "charge_correction_eV": 0.61, "nearest_atoms": ["N 0.00 0.86 0.85", "P 1.46 1.58 0.74", "P -1.46 1.58 0.74", "P 1.54 -2.42 -1.18", "P -1.54 -2.42 -1.18", "P 3.08 0.02 0.88", "P -3.08 0.02 0.88", "P 1.62 2.32 -1.37", "P -1.62 2.32 -1.37", "P -3.13 -0.91 -1.15", "P 3.13 -0.91 -1.15", "P 1.62 -3.11 0.90", "P -1.62 -3.11 0.90"], "next_states_found": [{"higher_by_eV": {"HSE06": 0.02}, "net_spin_μB": 0, "structure": "One N lies 0.06 Å outwards and 0.91 Å sideways from a site of P, with 2 P at 1.63 Å. A site of P is empty, and around it P–P is 3.07 Å, against 3.28 Å in the perfect sheet. The two sites are 2.24 Å apart. The sheet bends by 0.2 Å across the cell. Its moments are opposed (a broken-symmetry state), so this isn't a true gap between multiplets."}, {"higher_by_eV": {"HSE06": 0.08}, "net_spin_μB": 0, "structure": "One N lies 0.07 Å outwards and 0.95 Å sideways from a site of P, with 2 P at 1.63 Å. Around a taken site of P, P–P has closed from 3.28 to 2.88 Å. A site of P is empty, and around it P–P is 2.54 Å, against 3.28 Å in the perfect sheet. The two sites are 2.24 Å apart. The sheet bends by 0.2 Å across the cell."}]}], "lowest_neutral_shapes_of_the_search": [{"method": "r²SCAN+rVV10, roughly, in the small cell", "above_the_lowest_eV": 0.0, "net_spin_μB": 1, "structure": "One N lies 0.06 Å outwards and 0.94 Å sideways from a site of P, with 2 P at 1.63 Å. A site of P is empty, and around it P–P is 2.94 Å, against 3.29 Å in the perfect sheet. The two sites are 2.25 Å apart."}, {"method": "r²SCAN+rVV10, roughly, in the small cell", "above_the_lowest_eV": 0.32, "net_spin_μB": 1, "structure": "One N lies 0.91 Å sideways from a site of P, with 2 P at 1.63 Å. A site of P is empty, and around it P–P is 3.27 Å, against 3.29 Å in the perfect sheet. The two sites are 2.25 Å apart."}, {"method": "r²SCAN+rVV10, roughly, in the small cell", "above_the_lowest_eV": 0.35, "net_spin_μB": 1, "structure": "One P lies 1.00 Å inwards and 0.96 Å sideways from a site of P, with 3 P at 2.24, 2.32 and 2.47 Å. One N lies 0.13 Å outwards and 1.10 Å sideways from a site of P, with 2 P at 1.62 Å. A site of P is empty. The sheet bends by 0.2 Å across the cell."}, {"method": "r²SCAN+rVV10, roughly, in the small cell", "above_the_lowest_eV": 0.38, "net_spin_μB": 1, "structure": "One P lies 0.61 Å inwards and 1.07 Å sideways from a site of P, with 1 N at 1.79 Å and 2 P at 2.32 and 2.34 Å. From it, that site's other neighbours are 1 P at 3.13 Å. One N lies 0.54 Å inwards and 0.41 Å sideways from a site of P, with 3 P at 1.79 (×2) and 1.83 Å. Around a taken site of P, P–P has closed from 3.29 to 2.75 Å. A site of P is empty, and around it P–P is 3.56 Å, against 3.51 Å in the perfect sheet. The sheet bends by 0.2 Å across the cell."}], "run_times": ["r²SCAN+rVV10 single point in our DFT code (48 atoms): 12 s on 4 vCPUs (AMD EPYC).", "r²SCAN+rVV10 rough relaxations of the search, up to eight in turn, in our DFT code, 21 runs (47 atoms): 54 to 874 s each on 4 vCPUs (AMD EPYC 9755).", "relaxations with a learned potential, and not DFT (47 atoms): 3 s on one shared H100.", "r²SCAN+rVV10 single point in our DFT code, 6 runs (143 to 144 atoms): 41 to 221 s each on 16 vCPUs (AMD EPYC, AMD EPYC 9755).", "r²SCAN+rVV10 relaxation in our DFT code, 18 runs (143 atoms): 304 to 1,068 s each on 16 vCPUs (AMD EPYC 9755, Intel Xeon 6975P-C).", "HSE06 single point in our DFT code (144 atoms): 12 s on one H200.", "HSE06 relaxation in our DFT code, 13 runs (143 atoms): 18 to 40 s each on one H100.", "HSE06 search for a lower electronic state in our DFT code, 6 runs (143 atoms): 37 to 87 s each on one H100.", "r²SCAN+rVV10 search for a lower electronic state in our DFT code, 6 runs (143 atoms): 476 to 1,660 s each on 16 vCPUs (AMD EPYC 9755, Intel Xeon Platinum 8488C).", "screened hybrid single point in our DFT code (144 atoms): 36 s on one H200.", "screened hybrid single point with a search for a lower electronic state in our DFT code, 4 runs (143 atoms): 55 to 121 s each on one H100.", "rev-vdW-DF2 single point in our DFT code (144 atoms): 42 s on 16 vCPUs (AMD EPYC).", "rev-vdW-DF2 relaxation with a search for a lower electronic state in our DFT code, 4 runs (143 atoms): 304 to 580 s each on 16 vCPUs (AMD EPYC 9755, Intel Xeon 6975P-C).", "r²SCAN+rVV10 spin–orbit single point in our DFT code (144 atoms): 17 s on one H200.", "r²SCAN+rVV10 spin–orbit single point with a search for a lower electronic state in our DFT code, 4 runs (143 atoms): 12 to 63 s each on one H100."]}